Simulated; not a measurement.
{"title": "2 As (top layer) → As₂(g) + a dimer vacancy, at the two atoms of one dimer (bare As and bare As) on Si(001)-2×1, with its top layer of As", "sort": "desorption of a group V dimer", "process": "epitaxy on Si from the vapour, or its doping, pretreatment or contamination", "equation": "2 As (top layer) → As₂(g) + a dimer vacancy", "surface": "Si(001)-2×1, with its top layer of As: rows of dimers, eight to a cell. It is clean. The site is the two atoms of one dimer (As and As), which are bare.", "series": [{"series": "desorption of a group V dimer, as the reaction changes (crystal: Si; face: (001)-2×1; cover of the other sites: none; site: the two atoms of one dimer; top layers: one whole layer of the element that leaves)", "what_changes": "the reaction", "here": "2 As (top layer) → As₂(g) + a dimer vacancy, at the two atoms of one dimer (bare As and bare As)"}, {"series": "desorption of a group V dimer, as the crystal changes (reaction: 2 As (top layer) → As₂(g) + a dimer vacancy; face: (001)-2×1; cover of the other sites: none; top layers: one whole layer of the element that leaves; at the two atoms of one dimer (bare As and bare As))", "what_changes": "the crystal", "here": "Si"}, {"series": "desorption of a group V dimer, as the strain changes (reaction: 2 As (top layer) → As₂(g) + a dimer vacancy; crystal: Si; face: (001)-2×1; cover of the other sites: none; top layers: one whole layer of the element that leaves; at the two atoms of one dimer (bare As and bare As))", "what_changes": "the strain", "here": "none"}, {"series": "desorption of a group V dimer, as the top layers change (reaction: 2 As (top layer) → As₂(g) + a dimer vacancy; crystal: Si; face: (001)-2×1; cover of the other sites: none; at the two atoms of one dimer (bare As and bare As))", "what_changes": "the top layers", "here": "one whole layer of the element that leaves"}], "method": {"slab": "The slab has 7 atomic layers, and was built at the bulk's r²SCAN+rVV10 lattice constants. Its lowest two layers are held, as is the underside's ending of H. The top's reconstruction and cover were chosen, and weren't tested against others. For this record DFT relaxed all but the 64 held atoms of the slab's 144 (Si₉₆As₁₆H₃₂), in a periodic cell of 15.37 by 15.37 Å at 90° (2.36 nm²) that is 22.5 Å high.", "dft": "Plane-wave PAW DFT in our DFT code, with a cutoff of 510 eV (around which the plane waves fade out), the single k-point (0.25, 0.25), Gaussian smearing of 0.02 eV and a dipole correction. Each gas is one molecule in a box, at the same cutoff. Structures were converged on r²SCAN+rVV10's own forces, to 0.03 eV/Å unless a doubt says otherwise, by our optimiser, in which a learned potential only chooses the next point. Each energy is then a single point with a search for lower electronic states, magnetic ones included. The values in HSE06-D3(BJ), rev-vdW-DF2 and RPBE are such single points on r²SCAN+rVV10's structures, and not those methods' own minima or saddles. RPBE has no dispersion term, so can put a state that dispersion binds, as it does a large adsorbed molecule, far too high.", "search": "Paths were searched with the potential PET-MAD (PET-MAD-S 1.6, learned from r²SCAN without spin), with D3(BJ) added. From 1 choice of reacting atoms it relaxed 80 poses with the bonds half made, tried to climb from 1 of them to saddles, and drove the bonds from 10 other starts, and found 6 paths, repeats included. One of the lowest paths was then tried in DFT. A lower path, or another reaction altogether, may exist.", "zero_point_terms": "They are harmonic, from the vibrations of 16 atoms at and around the reacting bonds, with all the others held. Each is for r²SCAN+rVV10's own states, and needn't suit a method whose value is between others."}, "known_errors": ["This sort of step hasn't been checked against measurements. Where 17 of our saddles' energies from the gas were set against experiments, mostly for small molecules on silicon and metals, r²SCAN+rVV10 was off by 0.38 eV on average (70% of their mean size), and too low in 16. On the same structures the error was 0.30 eV (55%) in rev-vdW-DF2, 0.28 eV (51%) in RPBE.", "In 94 random steps of this kind, a second search with two to four times the tries found a path more than 0.1 eV lower, or one with no barrier, in 6, where barriers averaged 1.0 eV. Six slower ones hadn't ended, and neither search can find a mechanism that wasn't among its routes.", "On our structures, mostly of non-metals, VASP's single points repeated 133 of r²SCAN+rVV10's barriers to 0.008 eV on average (1% of their mean size), and 159 reaction energies to 0.012 eV (1%). A finer k-mesh moved such values by under 0.01 eV on average (under 1%), and by 0.17 eV at most.", "Energies are electronic ones, extrapolated to no smearing, with no zero-point, thermal or entropy terms and no spin–orbit coupling. They hold for this slab and coverage, and the slab's size wasn't varied for this case."], "doubts": ["The two atoms are the first to leave a perfect layer, and leave a vacancy in it. So these values needn't be those that are measured as a whole layer desorbs.", "Some of these results are doubtful; see the notes after them."], "reacting_bonds": {"site_and_mechanism": "the two atoms leave together", "bonds_to_break": ["As11–Si23", "As11–Si27", "As12–Si28", "As12–Si24"]}, "outcome": "No saddle was found. The atoms were dragged into the product's bonding, and fell out of it when they were let go. So as far as it was followed, the step needs only the rise to the products apart. The rest of the way to the gas wasn't calculated.", "values": [{"quantity": "rise with no saddle", "definition": "The energy of the products apart less that of the surface before the step. r²SCAN+rVV10 found no saddle on the way. The other methods didn't test for one.", "eV": {"r²SCAN+rVV10": 6.53, "HSE06-D3(BJ)": 6.96, "rev-vdW-DF2": 6.16, "RPBE": 5.42}, "agreement": "The slab's 3 methods with dispersion span 0.80 eV, or 12% of r²SCAN+rVV10's value.", "zero_point_term_to_add_eV": {"r²SCAN+rVV10": -0.08}}, {"quantity": "reaction energy", "definition": "The energy of the products apart less that of the surface before the step. It's negative where the step releases energy. The surface after is the lowest of 3 relaxed forms.", "eV": {"r²SCAN+rVV10": 6.53, "HSE06-D3(BJ)": 6.96, "rev-vdW-DF2": 6.16, "RPBE": 5.42}, "agreement": "The slab's 3 methods with dispersion agree on the sign, and span 0.80 eV, or 12% of r²SCAN+rVV10's value. RPBE, without dispersion, has the same sign as r²SCAN+rVV10.", "zero_point_term_to_add_eV": {"r²SCAN+rVV10": -0.08}}], "states": {"about": "All of these are r²SCAN+rVV10's, unless a key names another method. An atom's number is its place in the cell, and a bonded neighbour is any atom within about 1.3 times the sum of the covalent radii, which at a saddle can be a mere contact. Energies count from the surface before the step, with any arriving gas far away. Bader's charges are left out where their basins were doubtful, and on a slab with covalent bonds between like atoms, where their signs can mislead. Löwdin's are on another scale, and are too positive by the electrons that their orbitals miss, as their mean shows. Atoms' moments are Hirshfeld's. A slab's gap and edges are those of the whole thin slab at its k-points, surface states and underside included, so they aren't the material's own. Those points omit Γ, so they can overstate even the slab's gap, and serve only to compare states. Where a molecule has no bound empty level, its LUMO is a state of its box. The dipole is the whole cell's, and is positive where its positive end is on top.", "in_order": [{"state": "the surface before the step", "is": "a minimum", "energy_eV": 0.0, "lengths_Å": {"As11–Si23": 2.44, "As11–Si27": 2.44, "As12–Si28": 2.44, "As12–Si24": 2.44}, "bonded_neighbours_Å": {"As11": "Si23 2.44, Si27 2.44, As12 2.56", "As12": "Si24 2.44, Si28 2.44, As11 2.56", "Si23": "Si39 2.32, Si38 2.40, As11 2.44, As7 2.44", "Si24": "Si39 2.32, Si40 2.40, As12 2.44, As8 2.44", "Si27": "Si43 2.31, Si42 2.40, As15 2.44, As11 2.44", "Si28": "Si43 2.31, Si44 2.40, As12 2.44, As16 2.44"}, "loewdin_charges_e": {"As11": -0.06, "As12": -0.06, "Si23": 0.17, "Si24": 0.17, "Si27": 0.17, "Si28": 0.17, "mean of all atoms": 0.04}, "gap_eV": {"r²SCAN+rVV10": 1.82, "HSE06-D3(BJ)": 2.25}, "band_edges_from_the_vacuum_eV": {"r²SCAN+rVV10": {"highest_filled": -5.87, "lowest_empty": -4.05}, "HSE06-D3(BJ)": {"highest_filled": -6.08, "lowest_empty": -3.84}}, "dipole_e_Å": -0.67}, {"state": "the path's start", "is": "a minimum", "energy_eV": 0.0, "lengths_Å": {"As11–Si23": 2.44, "As11–Si27": 2.44, "As12–Si28": 2.44, "As12–Si24": 2.44}}, {"state": "the path's end", "is": "no minimum, but the point to which the atoms were dragged", "energy_eV": 6.05, "lengths_Å": {"As11–Si23": 4.05, "As11–Si27": 4.05, "As12–Si28": 4.08, "As12–Si24": 4.08}}, {"state": "the surface after the step", "is": "a minimum", "bonded_neighbours_Å": {"Si23": "Si39 2.32, Si38 2.37, As7 2.41", "Si24": "Si39 2.32, Si40 2.36, As8 2.41", "Si27": "Si43 2.32, Si42 2.37, As15 2.41", "Si28": "Si43 2.32, Si44 2.37, As16 2.41"}, "loewdin_charges_e": {"Si23": 0.07, "Si24": 0.07, "Si27": 0.07, "Si28": 0.07, "mean of all atoms": 0.04}, "moments_muB": {"cell": 0.0, "Si27": 0.49, "Si28": 0.49, "Si23": -0.49, "Si24": -0.49}, "gap_eV": {"r²SCAN+rVV10": 1.1, "HSE06-D3(BJ)": 1.4}, "band_edges_from_the_vacuum_eV": {"r²SCAN+rVV10": {"highest_filled": -5.46, "lowest_empty": -4.36}, "HSE06-D3(BJ)": {"highest_filled": -5.62, "lowest_empty": -4.22}}, "dipole_e_Å": -0.59}, {"state": "the leaving gas", "is": "a molecule of As₂", "bonded_neighbours_Å": {"As11": "As12 2.09", "As12": "As11 2.09"}, "loewdin_charges_e": {"As11": 0.06, "As12": 0.06, "mean of all atoms": 0.06}, "homo_lumo_gap_eV": {"r²SCAN+rVV10": 3.47, "HSE06-D3(BJ)": 4.04}}]}, "structures": {"about": "Positions in Å of the reacting groups and the atoms that hold them, with the vacuum along +z. The slab is periodic in its plane, so two bonded atoms may be printed a cell apart. The minima and saddles are r²SCAN+rVV10's.", "the path's start": "As7 8.33 3.84 15.17; As8 10.89 3.84 15.17; As11 8.33 7.69 15.17; As12 10.89 7.69 15.17; As15 8.33 11.53 15.17; As16 10.89 11.53 15.17; Si23 7.86 5.77 13.74; Si24 11.36 5.77 13.74; Si27 7.86 9.61 13.74; Si28 11.36 9.61 13.74; Si38 5.77 5.77 12.57; Si39 9.61 5.77 12.23; Si40 13.45 5.77 12.57; Si42 5.77 9.61 12.57; Si43 9.61 9.61 12.23; Si44 13.45 9.61 12.57", "the surface after the step": "As7 8.33 3.82 15.18; As8 10.89 3.82 15.18; As15 8.33 11.55 15.18; As16 10.89 11.56 15.18; Si23 7.78 5.67 13.73; Si24 11.44 5.67 13.73; Si27 7.78 9.70 13.73; Si28 11.44 9.70 13.73; Si38 5.74 5.74 12.54; Si39 9.61 5.81 12.32; Si40 13.48 5.74 12.54; Si42 5.74 9.63 12.54; Si43 9.61 9.56 12.32; Si44 13.48 9.63 12.54"}, "notes_on_the_results": {"doubts": ["The program warned of the electronic state or energy of the path's end (changed order).", "The program warned of the electronic state or energy of the surface after the step (changed order)."]}, "run_times": ["relaxations with the learned potential PET-MAD and D3(BJ) (144 atoms): 53 s on 8 vCPUs (AMD EPYC).", "r²SCAN+rVV10 relaxation in our DFT code, with the learned potential PET-MAD choosing the steps, 5 runs (142 to 144 atoms): 40 to 235 s each on 16 vCPUs (AMD EPYC).", "r²SCAN+rVV10 single point in our DFT code, with a search for lower electronic states, 8 runs (142 to 144 atoms): 99 to 446 s each on 16 vCPUs (AMD EPYC).", "search for the step's paths with the learned potential PET-MAD and D3(BJ) (144 atoms): 2,292 s on 16 vCPUs (AMD EPYC).", "r²SCAN+rVV10 search for saddles and their ends in our DFT code, with the learned potential PET-MAD choosing the steps (144 atoms): 2,182 s on 16 vCPUs (AMD EPYC).", "r²SCAN+rVV10 relaxation of a molecule in our DFT code, with the learned potential PET-MAD choosing the steps (2 atoms): 13 s on 8 vCPUs (AMD EPYC).", "r²SCAN+rVV10 single point of a molecule in our DFT code, with a search for lower electronic states (2 atoms): 18 s on 8 vCPUs (AMD EPYC).", "rev-vdW-DF2 single point of a molecule in our DFT code, with a search for lower electronic states (2 atoms): 9 s on 8 vCPUs (AMD EPYC).", "RPBE single point of a molecule in our DFT code, with a search for lower electronic states (2 atoms): 7 s on 8 vCPUs (AMD EPYC).", "HSE06-D3(BJ) single point of a molecule in our DFT code, with a search for lower electronic states (2 atoms): 11 s on 8 vCPUs (AMD EPYC).", "rev-vdW-DF2 single point in our DFT code, with a search for lower electronic states, 2 runs (142 to 144 atoms): 94 to 207 s each on 16 vCPUs (AMD EPYC, Intel Xeon).", "RPBE single point in our DFT code, with a search for lower electronic states, 2 runs (142 to 144 atoms): 51 to 196 s each on 16 vCPUs (AMD EPYC).", "HSE06-D3(BJ) single point in our DFT code, with a search for lower electronic states, 2 runs (142 to 144 atoms): 21 to 22 s each on one H200.", "r²SCAN+rVV10 force constants by finite differences in our DFT code, 2 runs (142 to 144 atoms): 1,023 to 5,625 s each on 16 vCPUs (AMD EPYC, Intel Xeon).", "r²SCAN+rVV10 force constants by finite differences in our DFT code (2 atoms): 20 s on 8 vCPUs (AMD EPYC)."]}